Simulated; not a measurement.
{"formula": "Rb2PbBi2", "space_group": "C2/m", "property": "electric field gradients and quadrupole couplings", "method": {"name": "r²SCAN+rVV10", "program": "dft", "known_error": "In our tests on 74 crystals, 83 quadrupole couplings of various elements lay typically 10% from the measured ones, and within 25% four times in five, though small ones can be far off."}, "notes": ["The gradients are for atoms at rest. Vzz is the tensor's principal value of largest size. A coupling is the size of eQVzz/h, for the isotope's tabulated quadrupole moment Q (Stone, IAEA, INDC(NDS)-0833, 2021, and for Bi arXiv:2503.19488). A site's number counts its element's sites in the structure's order. The gradients are calculated with harder PAW data than usual, which can change the gradients at elements other than Bi by about a tenth.", "Spin–orbit coupling is left out, which can move the gradients at and beside Pb and Bi. In our tests it moved some heavy elements' by next to nothing, and Bi's in Bi₂Se₃ by over half.", "The remaining notes are on the crystal's structure and ground state.", "Without spin–orbit coupling, the gap in r²SCAN+rVV10 of a compound of Pb, Bi or Po can be far wider than the real one, as it is in PbTe and Bi₂Te₃.", "With spin–orbit coupling a gap in r²SCAN+rVV10 is usually too narrow, so it needn't be nearer the real one than the gap without."], "caution": "Some of these results are doubtful; see the notes after them.", "structure": {"cell": {"a": 12.944, "b": 5.918, "c": 11.935, "beta": 117.69}, "sites": [["Rb", "4i", 0.0039, 0, 0.1764], ["Rb", "4i", 0.1726, 0, 0.5962], ["Pb", "4i", 0.2831, 0, 0.1464], ["Bi", "4i", 0.3642, 0, 0.9387], ["Bi", "4i", 0.4748, 0, 0.6135]], "relaxed_in": "r²SCAN+rVV10", "starting_structure": "a calculated one from the Alexandria database"}, "values": {"sites": {"Rb1": {"Vzz_1e21_V_per_m2": -3.16, "asymmetry": 0.89, "isotope": "87Rb", "quadrupole_coupling_size_MHz": 10.2, "highest_NQR_line_MHz": 5.74}, "Rb2": {"Vzz_1e21_V_per_m2": 1.38, "asymmetry": 0.0, "isotope": "87Rb", "quadrupole_coupling_size_MHz": 4.44, "highest_NQR_line_MHz": 2.22}, "Pb": {"Vzz_1e21_V_per_m2": -12.3, "asymmetry": 0.75}, "Bi1": {"Vzz_1e21_V_per_m2": 40.0, "asymmetry": 0.65, "Vzz_axis": "at 57° to its shortest bond (to Pb)", "isotope": "209Bi", "quadrupole_coupling_size_MHz": 408, "highest_NQR_line_MHz": 65.6}, "Bi2": {"Vzz_1e21_V_per_m2": -86.4, "asymmetry": 0.75, "Vzz_axis": "along b", "isotope": "209Bi", "quadrupole_coupling_size_MHz": 881, "highest_NQR_line_MHz": 140}}}, "ground_state": {"method": "r²SCAN+rVV10", "program": "dft", "energy_above_hull_meV_per_atom": 19, "magnetic_order": "none"}, "notes_on_the_results": {"notes": ["By Löwdin's projections, Bi1's p orbital along the axis of Vzz holds 1.02 electrons, and the two across it 1.24 each on average; Bi2's p orbital along the axis of Vzz holds 1.67 electrons, and the two across it 1.11 each on average. These counts move charge from anions to cations, so they compare only between sites with like neighbours, and to about 0.03 electron. In our tests such counts followed large changes of a gradient, but not always those of about 10%.", "Where the asymmetry is near 1, Vzz's sign and axis say little.", "The remaining notes are on the crystal's structure and ground state.", "Spin–orbit coupling takes the ground state's density of states at the Fermi level from 0.00 to 0.09 per eV per atom."]}, "run_times": {"this_property": ["r²SCAN+rVV10 single point with electric field gradients (10 atoms, 120 k-points, 800 eV cutoff): 31 s on 16 vCPUs (Intel Xeon).", "r²SCAN+rVV10 single point (10 atoms, 120 k-points): 23 s on 16 vCPUs (Intel Xeon).", "Together these used 14 vCPU-minutes."]}}